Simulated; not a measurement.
{"formula": "Dy2FeGa8", "space_group": "P4/mmm", "property": "electron–phonon coupling and superconductivity", "method": {"name": "An attempt at harmonic phonons and their coupling to the electrons by linear response in r²SCAN, without spin–orbit coupling, and then at the isotropic Eliashberg equations, with an assumed μ* of 0.13, the conventional value (arXiv:cond-mat/9604124), which we take at the phonons' root mean square energy", "program": "our DFT code", "known_error": "In our tests on 39 superconductors it gave 0.3 to 5.5 times the measured transition temperature, and typically 1.3 times, on 20 its λ was typically 1.5 times the value inferred from experiment, and a few metals that hardly superconduct, or don't, got transitions of up to 12 K, but no crystal in those tests has 4f moments."}, "notes": ["The 4f moments of Dy, which would break the pairs and could remove any transition, are left out.", "The remaining notes are on the crystal's structure and ground state.", "Dy is calculated as trivalent, with its 4f electrons held in the core, so their moment and levels are left out. Its PAW file is pslibrary's, regenerated with an added f projector that was set by agreement with VASP.", "r²SCAN puts the magnetic metals Cr, Fe and Co too low in energy beside many of their compounds, so one that has been made can seem unstable, most of all where that element is among its competing phases.", "r²SCAN can give a metal moments that are too large, or that the real one lacks, and can choose the wrong order."], "caution": "Some of these results are doubtful; see the notes after them.", "structure": {"cell": {"a": 4.21, "c": 11.09}, "sites": [["Dy", "2g", 0, 0, 0.3077], ["Fe", "1a", 0, 0, 0], ["Ga", "2e", 0, 0.5, 0.5], ["Ga", "2h", 0.5, 0.5, 0.3061], ["Ga", "4i", 0, 0.5, 0.1174]], "relaxed_in": "r²SCAN", "starting_structure": "a calculated one from the Materials Project"}, "values": {"electron_phonon_coupling_lambda": null, "superconducting_temperature_without_4f_moments_K": null}, "ground_state": {"method": "r²SCAN", "program": "our DFT code", "energy_above_hull_meV_per_atom": 16, "magnetic_order_without_4f_moments": "antiferromagnetic"}, "notes_on_the_results": {"notes": ["No value is given. The ground state has moments, which a run in PBEsol didn't keep, and this calculation is of the crystal without them.", "The run's numbers follow all the same. They may be far off.", "Our DFT code relaxed the crystal again in r²SCAN, where its volume is 1.2% smaller. Linear response gave its harmonic phonons and their coupling to the electrons, on a mesh that stands for a supercell 11 Å wide. The electrons' smearing of 0.4 eV, with which the phonons were calculated, can hide a weak charge-density wave. For the sums over the Fermi surface, the phonons and their coupling were interpolated onto a much denser mesh.", "Coupling: λ = 0.35, with 0.28 states per eV per atom at r²SCAN's Fermi level. The density of states is averaged over much less than 0.1 eV, and a mean over that range differs from it. The phonons that couple have a logarithmic mean of 13.4 meV and a root mean square of 16.2 meV, so λ⟨ω²⟩ = 91 meV². That product goes inversely as the mass of the atoms that move, so it weighs light atoms most, and compares the strength of scattering only between crystals of like masses. The highest phonon is 35.1 meV.", "Phonons under 12.6 meV give half of λ. By wavevector, the 44% of the zone that couples most strongly gives half. The three lowest of the 33 branches give 17%. By the atoms that move, Dy gives 0.07, Fe gives 0.02 and Ga gives 0.26.", "Transition: the isotropic Eliashberg equations give none down to 0.1 K with an assumed repulsion of μ* = 0.13, and 0.23 K with 0.10.", "The coupling makes the electrons 1 + λ = 1.35 times as heavy, and with that their heat capacity over the temperature is γ = 9.84 mJ/(mol K²) per formula unit. The bands alone give a plasma energy of E = 4.5 eV and a Fermi speed of v = 0.69 × 10⁶ m/s, in the mean over directions. With no isotropic transition, no gap, penetration depth or coherence length is given.", "With an eighth of the points on the mesh for the Fermi surface, λ comes out within 1%. The full mesh's density of states is within 3% of the converged one. The phonons' own mesh wasn't refined. The phonons were calculated directly at none of the wavevectors that would double the primitive cell, so an instability there could be missed."]}, "run_times": {"this_property": ["Our DFT code, r²SCAN single point, 2 runs (11 atoms): 7 s (50 k-points) and 36 s (432 k-points) on 4 vCPUs.", "Our DFT code, r²SCAN relaxation (11 atoms, 196 k-points, 6 steps): 12 s on 16 vCPUs (AMD EPYC).", "Our DFT code, r²SCAN DFPT electron–phonon coupling with its ground state, Boltzmann resistivity and Eliashberg equations (11 atoms, 243 k-points, 9-point q-mesh, 4,608-point fine k- and q-mesh): 28 min on 60 vCPUs (Intel Xeon).", "Together these used 28 vCPU-hours."]}}